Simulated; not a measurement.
{"material": "amorphous Zn₇₅Sn₂₅ oxide", "family": "amorphous oxide semiconductors", "design": {"base": "Zn", "second": "Sn", "second_percent": 25, "third": null, "third_percent": 0, "fourth": null, "fourth_percent": 0}, "nominal_atomic_percent": {"O": 55.56, "Sn": 11.11, "Zn": 33.33}, "method": "One cell of this glass, which learned potentials quenched from the melt and DFT then relaxed. One cell's values scatter about the glass's. Springs kept the hot anions from pairing. So fast a quench leaves more disorder than a real glass has, and the composition may really crystallise or unmix. VASP then calculated the cells in r²SCAN+rVV10 at one k-point, without spin. A cell counts as relaxed if no force is over 0.15 eV/Å. A learned potential proposes how the ions follow a strain or a field, and directions in which it slides are pinned. That can leave one cell's modulus a fifth too high. The moduli are Voigt's averages, an upper bound. Neighbours are counted within 1.32 times the cation's usual distance to its three nearest anions, and their means are over the cations. The mean bond length averages each kind of bond's median. The formation energy is from the elements' crystals and molecules, whose runs had their own cutoff and k-meshes, with no correction. The electrons' responses are plain r²SCAN's. ε∞ is from our DFT code, by perturbation theory on a 3×3×3 mesh, with the cells as VASP had relaxed them. The ions' part of κ is VASP's, with Born charges from a finite field at one k-point. The spectrum is VASP's, of independent electrons on a 3×3×3 mesh, with the empty bands raised by HSE06's shift. Tauc's line is fitted where α is 30,000 to 200,000 per cm, and no gap is given where it ends well below the cells' lowest transitions. The index is at 633 nm, from our DFT code's ε∞, with that spectrum's dispersion.", "check_against_measurements": {"summary": "Against measurements on dense films and bulk glasses of oxides and oxynitrides, this method's mean error, and its root-mean-square error in a change, were: density 1% low and 5% (45 cases); Young's modulus 18% low and 21% (29 cases); index 1% high and 3% (34 cases); dielectric constant κ 3% low and 37% (76 cases); Tauc gap 13% low and 23% (31 cases, and 1 with no value). Over amorphous materials of all sorts, they were 1% high and 2% for 50 bond lengths, and 1% high and 13% for 53 coordination numbers. No formation energy or thermal conductivity was compared. Those cases had ε∞ from VASP's finite field at one k-point, so the index and κ with our DFT code's ε∞ haven't been compared with measurements.", "properties": {"density": {"bar": "met", "least_change_taken_as_resolved": "12%"}, "Young's modulus": {"bar": "missed, with an error in a change of 21% (23% among films), against a bar of 11% and 64% for predicting no change", "least_change_taken_as_resolved": "26%"}, "refractive index": {"bar": "missed, with an error in a change of 4.1% among films, against a bar of 3.5% and 19% for predicting no change", "least_change_taken_as_resolved": "7%"}, "dielectric constant κ": {"bar": "missed, with an error in a change of 37% (45% among films), against a bar of 15% and 90% for predicting no change", "least_change_taken_as_resolved": "57%"}, "mean bond length": {"bar": "missed, with an error in a change of 2.7% among films, against a bar of 2% and 22% for predicting no change", "least_change_taken_as_resolved": "4%"}, "mean coordination number": {"bar": "missed, with an error in a change of 13% (15% among films), against a bar of 10% and 69% for predicting no change", "least_change_taken_as_resolved": "17%"}}}, "atoms_in_the_cell": {"O": 55, "Sn": 11, "Zn": 33}, "density_g_per_cm3": 5.741, "youngs_modulus_gpa": 99.128, "mean_coordination": 4.5, "mean_bond_length_angstrom": 2.008, "formation_energy_ev_per_atom": -1.604, "static_dielectric_constant": 12.72, "refractive_index": 2.196, "bulk_modulus_gpa": 106.864, "shear_modulus_gpa": 36.84, "electronic_dielectric_constant": 4.327, "hse06_gap_between_levels_at_gamma_ev": 1.997, "failures": [], "structure_from_the_learned_potential": {"cubic_cell_side_angstrom": 10.792, "positions_angstrom": {"O": [[4.58, 1.64, 5.185], [8.973, 1.846, 10.435], [0.476, 7.102, 2.636], [2.696, 5.534, 7.898], [2.527, 2.826, 7.877], [2.889, 7.676, 5.865], [8.089, 9.286, 6.785], [10.581, 7.88, 5.447], [8.458, 4.448, 9.424], [6.679, 3.551, 5.164], [7.874, 9.555, 3.976], [7.276, 9.531, 1.326], [10.148, 10.459, 1.68], [3.825, 4.716, 5.684], [7.748, 1.953, 8.098], [2.201, 1.064, 2.831], [0.478, 5.849, 10.467], [5.533, 0.417, 10.213], [5.323, 3.219, 7.852], [5.251, 9.447, 4.176], [6.422, 2.978, 0.244], [5.15, 5.696, 9.312], [6.324, 5.957, 0.801], [9.175, 4.439, 1.683], [2.883, 10.48, 5.72], [3.355, 6.316, 2.884], [6.159, 6.309, 6.669], [3.105, 0.3, 8.651], [4.722, 3.751, 2.643], [1.73, 2.419, 5.438], [0.62, 3.15, 9.976], [8.969, 5.536, 4.81], [5.64, 0.085, 7.139], [9.111, 7.372, 0.046], [7.551, 1.641, 2.484], [2.369, 9.321, 3.329], [7.676, 0.986, 5.634], [9.165, 6.914, 7.779], [3.707, 8.45, 9.167], [6.411, 8.561, 9.192], [9.248, 9.899, 9.26], [4.715, 0.626, 2.194], [4.895, 8.298, 1.394], [1.26, 0.39, 10.639], [1.723, 8.743, 0.642], [10.338, 1.406, 7.699], [5.817, 6.592, 3.88], [0.924, 5.33, 5.162], [1.16, 8.817, 7.798], [9.965, 2.482, 4.274], [0.085, 10.494, 5.169], [0.916, 4.05, 2.589], [0.038, 4.394, 7.611], [8.178, 7.21, 2.759], [3.345, 2.81, 0.114]], "Sn": [[9.626, 2.96, 8.752], [1.851, 4.165, 6.421], [3.788, 0.072, 3.959], [6.296, 2.053, 6.601], [2.221, 1.881, 9.623], [4.842, 2.375, 1.275], [6.557, 8.308, 2.938], [1.463, 9.06, 5.543], [4.778, 5.084, 7.493], [1.293, 10.35, 1.869], [4.921, 10.001, 8.728]], "Zn": [[7.034, 1.562, 9.823], [5.078, 5.61, 2.217], [5.294, 7.31, 10.398], [7.074, 5.548, 5.062], [5.472, 10.116, 0.994], [8.268, 2.842, 1.225], [9.895, 4.325, 3.604], [9.764, 7.125, 3.773], [8.21, 6.068, 1.265], [10.04, 8.61, 7.995], [6.629, 10.073, 5.511], [0.21, 4.284, 0.852], [9.302, 9.4, 5.222], [10.708, 1.528, 5.812], [0.129, 7.44, 0.819], [4.067, 6.783, 4.714], [2.693, 7.488, 7.773], [3.068, 1.341, 6.673], [8.021, 2.277, 4.213], [6.586, 4.664, 10.057], [10.046, 0.262, 10.569], [4.774, 3.456, 4.492], [7.289, 7.623, 7.585], [1.12, 2.45, 3.57], [8.0, 8.882, 10.412], [1.391, 4.883, 9.154], [9.515, 6.059, 9.461], [1.957, 9.538, 9.52], [1.607, 5.695, 3.351], [10.141, 5.951, 6.326], [8.395, 10.725, 2.484], [3.009, 7.943, 1.969], [8.663, 0.223, 7.607]]}}, "structure_relaxed_by_dft": {"cubic_cell_side_angstrom": 10.79, "positions_angstrom": {"O": [[4.576, 1.64, 5.182], [8.975, 1.847, 10.427], [0.475, 7.11, 2.634], [2.688, 5.535, 7.892], [2.532, 2.828, 7.882], [2.896, 7.674, 5.866], [8.103, 9.288, 6.788], [10.581, 7.881, 5.445], [8.461, 4.452, 9.415], [6.681, 3.547, 5.158], [7.875, 9.546, 3.97], [7.262, 9.527, 1.331], [10.139, 10.46, 1.698], [3.819, 4.723, 5.676], [7.753, 1.967, 8.084], [2.202, 1.053, 2.846], [0.489, 5.859, 10.466], [5.536, 0.413, 10.212], [5.319, 3.223, 7.832], [5.252, 9.44, 4.18], [6.429, 2.978, 0.221], [5.132, 5.685, 9.31], [6.33, 5.964, 0.788], [9.174, 4.432, 1.687], [2.888, 10.475, 5.738], [3.354, 6.295, 2.881], [6.154, 6.315, 6.67], [3.111, 0.304, 8.66], [4.759, 3.743, 2.632], [1.726, 2.427, 5.432], [0.623, 3.156, 9.975], [8.968, 5.523, 4.821], [5.652, 0.091, 7.141], [9.103, 7.374, 0.044], [7.504, 1.647, 2.465], [2.368, 9.309, 3.344], [7.675, 0.981, 5.617], [9.164, 6.916, 7.78], [3.707, 8.449, 9.175], [6.407, 8.559, 9.186], [9.24, 9.906, 9.265], [4.7, 0.609, 2.194], [4.888, 8.282, 1.402], [1.266, 0.404, 10.66], [1.725, 8.747, 0.649], [10.348, 1.399, 7.699], [5.816, 6.587, 3.884], [0.923, 5.335, 5.163], [1.156, 8.818, 7.803], [9.956, 2.476, 4.264], [0.095, 10.497, 5.157], [0.916, 4.052, 2.588], [0.029, 4.39, 7.603], [8.168, 7.192, 2.767], [3.361, 2.796, 0.131]], "Sn": [[9.628, 2.96, 8.743], [1.846, 4.165, 6.425], [3.79, 0.067, 3.972], [6.297, 2.052, 6.59], [2.228, 1.886, 9.632], [4.875, 2.355, 1.275], [6.553, 8.303, 2.939], [1.469, 9.057, 5.538], [4.771, 5.087, 7.487], [1.29, 10.343, 1.884], [4.916, 10.002, 8.721]], "Zn": [[7.046, 1.545, 9.812], [5.088, 5.607, 2.21], [5.282, 7.31, 10.388], [7.074, 5.544, 5.059], [5.45, 10.098, 0.99], [8.257, 2.847, 1.209], [9.897, 4.326, 3.609], [9.753, 7.126, 3.78], [8.216, 6.061, 1.266], [10.026, 8.622, 7.992], [6.63, 10.061, 5.509], [0.208, 4.284, 0.85], [9.305, 9.407, 5.213], [10.711, 1.53, 5.809], [0.123, 7.454, 0.812], [4.064, 6.763, 4.716], [2.688, 7.493, 7.778], [3.06, 1.347, 6.672], [8.011, 2.281, 4.194], [6.592, 4.669, 10.042], [10.049, 0.263, 10.579], [4.762, 3.461, 4.484], [7.289, 7.624, 7.586], [1.12, 2.445, 3.558], [7.991, 8.889, 10.416], [1.407, 4.881, 9.164], [9.521, 6.061, 9.457], [1.95, 9.544, 9.525], [1.602, 5.7, 3.356], [10.138, 5.955, 6.333], [8.378, 10.734, 2.482], [3.0, 7.926, 1.975], [8.662, 0.231, 7.605]]}}, "run_times": ["r²SCAN response to a field in our DFT code, 4 runs (99 atoms): 28 to 35 s each on one H100."]}